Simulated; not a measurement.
{"formula": "Rb2BiPuSe4", "space_group": "P2/m", "property": "orbital make-up of the electronic states", "method": {"name": "r²SCAN+rVV10, with Löwdin's projections of the states", "program": "our DFT code", "known_error": "In our tests on 61 crystals, our DFT code and VASP agreed within 0.05 eV on a centre and 1 point on a share nine times in ten, but another choice of orbitals often changes a share by 10 to 60% of itself, and typically moves a centre by 0.1 eV, or by 0.3 for an early metal's d and 0.7 for a metal's p."}, "notes": ["Our DFT code projects the states on free atoms' orbitals, made orthogonal by Löwdin's method, and our own script averages over energy, so counts and shares are approximate.", "A shell's centre is the mean energy of the middle 80% of its filled states, over all its element's atoms, and its marks are the means around their 10% and 90% points. Its count includes its share of the bonds, so a formally empty shell has one too.", "Energies are from the valence-band top, and states are counted down to −12 eV, or −17 for Rb 4p, Bi 6s, Bi 6p, Pu 6d and Se 4p. A shell may have gaps between its marks, so its centre is a mean and needn't be a level. Weight in a distant band can pull a mark far out, and the centre too.", "In reality the 5f states of Pu are much changed by spin–orbit coupling and by correlation, which are left out, so their figures are only a rough guide.", "The shares of the highest filled and the lowest empty state are means over any states that are degenerate with them. Those within 0.3 eV can differ, since a flatter band nearby can outweigh that state.", "The rest of the states lies in shells that aren't named, such as most elements' outer s, or in no orbital, as between the atoms. Most metals' empty p shells aren't projected on, so their neighbours' counts and shares take in part of that weight.", "The d shell of Pu is wide enough to take in part of the neighbours' states, so its weight in the filled states can be too high.", "These states are calculated without spin–orbit coupling, which would split Bi 6p, Rb 4p and Se 4p, and could mix or swap the make-up of the band edges.", "The remaining notes are on the crystal's structure and ground state.", "A partly filled 5f shell has several states in r²SCAN, and a calculation can end in one that is up to 0.1 eV per atom above the lowest, with another gap and another ranking of the magnetic orders.", "r²SCAN puts the filled 5f levels of plutonium too high and the empty ones too low, so the real gap may be much wider than r²SCAN's.", "The ground state's two gaps alone don't show whether spin–orbit coupling has inverted the bands.", "With spin–orbit coupling a gap in r²SCAN+rVV10 is usually too narrow, unless the bands are inverted, so it needn't be nearer the real one than the gap without.", "r²SCAN+rVV10 can choose the wrong magnetic order, or give one to a crystal that really has none."], "caution": "The crystal's structure or ground state is in some doubt; see the notes after the results.", "values": {"filled_shells": {"Rb 4p": {"electrons_per_atom": 6.0, "centre_eV": -11.38, "lower_mark_eV": -11.7, "upper_mark_eV": -11.2}, "Bi 6s": {"electrons_per_atom": 2.0, "centre_eV": -10.52, "lower_mark_eV": -13.6, "upper_mark_eV": -3.8}, "Bi 6p": {"electrons_per_atom": 2.2, "centre_eV": null, "lower_mark_eV": null, "upper_mark_eV": -2.9}, "Pu 6d": {"electrons_per_atom": 2.0, "centre_eV": null, "lower_mark_eV": null, "upper_mark_eV": -1.7}, "Pu 5f": {"electrons_per_atom": 5.3, "centre_eV": -0.61, "lower_mark_eV": -1.8, "upper_mark_eV": -0.1}, "Se 4p": {"electrons_per_atom": 4.8, "centre_eV": -2.33, "lower_mark_eV": -3.9, "upper_mark_eV": -1.4}}, "shares_within_0.3_eV_of_the_valence_band_top_percent": {"Pu 5f": 91, "Se 4p": 7, "Pu 6d": 1, "Bi 6p": 1, "the rest": 1}, "shares_within_0.3_eV_of_the_conduction_band_bottom_percent": {"Pu 5f": 90, "Se 4p": 7, "Bi 6p": 1, "Pu 6d": 1, "the rest": 2}, "shares_of_the_highest_filled_state_percent": {"Pu 5f": 54, "Se 4p": 45, "the rest": 2}, "shares_of_the_lowest_empty_state_percent": {"Pu 5f": 99, "Se 4p": 1, "the rest": 1}}, "structure": {"cell": {"a": 7.458, "b": 4.326, "c": 8.253, "beta": 107.56}, "sites": [["Rb", "1a", 0, 0, 0], ["Rb", "1e", 0.5, 0.5, 0], ["Bi", "1f", 0, 0.5, 0.5], ["Pu", "1g", 0.5, 0, 0.5], ["Se", "2m", 0.2367, 0, 0.7031], ["Se", "2n", 0.269, 0.5, 0.2987]], "relaxed_in": "r²SCAN+rVV10", "starting_structure": "a calculated one from the Alexandria database"}, "ground_state": {"method": "r²SCAN+rVV10", "program": "our DFT code", "energy_above_hull_meV_per_atom": 0, "magnetic_order": "antiferromagnetic", "kind_of_order_is_decided_in_this_method": false}, "notes_on_the_results": {"notes": ["Part of Bi 6p lies far down, among the s bands, which pull its lower mark down to −10.1 eV, and can pull its centre too, which comes out at −4.13 eV, so neither is given as a value.", "Part of Pu 6d lies far down, among the s bands, which pull its lower mark down to −12.8 eV, and can pull its centre too, which comes out at −4.57 eV, so neither is given as a value.", "The highest energy at which Rb 4p holds most of the states is −10.97 eV, and the next band begins 0.10 eV above that.", "The remaining notes are on the crystal's structure and ground state.", "The ground state's moments on plutonium are the spins alone, without the orbital moments that spin–orbit coupling brings. The real moments on plutonium, and their order, may be quite different, or they may vanish.", "The magnetic order is undecided, since the lowest states are too close to rank with confidence.", "The gap depends on the order: in r²SCAN+rVV10 and on the same k-points, another state, with a net moment of 5.0 μB per formula unit, has a gap that is 0.07 eV narrower."]}, "run_times": {"this_property": ["Our DFT code, r²SCAN+rVV10 single point with density of states (16 atoms, 84 k-points, 364-point k-mesh for the density of states, spin-polarised): 2.7 min on 16 vCPUs (Intel Xeon)."]}}